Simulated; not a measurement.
{"formula": "Ba3MgNb2O9", "space_group": "P-3m1", "property": "the electronic and static permittivities, Born charges and optical vibrations at Γ", "method": {"name": "the dielectric response, starting from the crystal as relaxed in PBE", "program": "our DFT code", "run_in": "PBE", "as_run": ["Our DFT code calculated the response to a field and the vibrations at Γ by perturbation theory in PBE, for the relaxed crystal."], "by_quantity": ["birefringence: PBE, of the electrons alone, at long wavelengths; in size", "refractive index: PBE, of the electrons alone, at long wavelengths"], "in_general": "Perturbation theory gives the electronic permittivity and, except in most magnets, the Born charges. Where it can't take the ground state's functional, another stands in. Harmonic vibrations give the ions' part. Against measurements, r²SCAN's electronic permittivity was typically 5% off (HSE06's 2%), at worst 31% high or 66% low, and the top frequency 3%. Across 120 crystals, r²SCAN's static permittivity was typically 4% off below 20, and 21% above. Our DFT code gives the electrons' response and force constants. A repeat uses VASP. Our own scripts take slopes where runs give only forces or Berry phases, impose symmetry and sum rules, find the modes, and apply Gonze and Lee's formulas."}, "notes": ["Our DFT code calculated the response to a field and the vibrations at Γ by perturbation theory in PBE, for the relaxed crystal."], "structure": {"cell": {"a": 5.824, "c": 7.147}, "sites": [["Ba", "1a", 0, 0, 0], ["Ba", "2d", "1/3", "2/3", 0.3317], ["Mg", "1b", 0, 0, 0.5], ["Nb", "2d", "1/3", "2/3", 0.821], ["O", "3e", 0.5, 0, 0], ["O", "6i", 0.172, 0.828, 0.6748]], "relaxed_in": "PBE", "starting_structure": "a measured one from the Crystallography Open Database"}, "values": {"electronic_permittivity": 4.83, "static_permittivity": 54.5, "refractive_index": 2.199, "birefringence": 0.041, "lowest_optical_vibration_at_Γ_in_cm⁻¹": 90, "highest_vibration_at_Γ_without_the_longitudinal_shift_in_cm⁻¹": 754, "highest_vibration_at_Γ_with_the_longitudinal_shift_in_cm⁻¹": 758}, "notes_on_the_results": {"notes": ["Electronic permittivity ε∞, with the ions held: 4.89 in the plane of a and b and 4.72 along c, with a mean of 4.83. Well below the gap and above the vibrations, the mean gives a refractive index of 2.199, and the birefringence is 0.041, with the lower index for a field along c.", "Born charges in e, as means over directions: Ba1 +2.74 (principal values +1.99, +3.11 and +3.11), Ba2 +2.81 (principal values +2.64, +2.64 and +3.16), Mg +2.92, Nb +6.55, O1 −2.98 (principal values −5.25, −1.87 and −1.81), O2 −2.57 (principal values −3.69, −2.02 and −2.01).", "Static permittivity, with the ions free and the cell held: 65.5 in the plane of a and b and 32.6 along c, with a mean of 54.5. Of the 49.7 that the ions add to the mean, 24.1 comes from the vibration at 118 cm⁻¹ (kinetic energy 57% O and 36% Ba) and 10.6 from that at 176 cm⁻¹ (54% O and 39% Nb). The lowest vibration that adds 0.1 or more is at 90 cm⁻¹ (95% Ba), and adds 1.10. The polar vibrations' mean frequency, weighted by what each adds and taken over inverse squares, is 134 cm⁻¹.", "Optical vibrations at Γ, without the longitudinal shift, run from 90 to 754 cm⁻¹, and number 42. The lowest one's kinetic energy is 95% Ba, and the highest one's 94% O. With the field that a long polar wave brings, the highest frequency in any direction is 758 cm⁻¹."]}, "run_times": {"this_calculation": ["Our DFT code, PBE DFPT Γ-point phonons, permittivity and Born charges with their ground state (15 atoms, 4×4×4 k-mesh, 4×4×4 k-mesh for the field's response in a reduced basis): 2.2 min on 16 vCPUs (AMD EPYC)."]}}